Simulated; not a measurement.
{"formula": "K7BaLu2B15O30", "space_group": "R32", "property": "spin–orbit splittings at the band edges", "method": {"name": "r²SCAN with spin–orbit coupling", "program": "dft", "known_error": "In our tests on 11 semiconductors with no atom heavier than tellurium, r²SCAN's split-off energies were typically 5% under the measured ones (in Carrier and Wei, arXiv:cond-mat/0403409), while its gaps are usually too narrow, and its spin splittings have had only one test against measurement (Sakano et al., arXiv:1205.3005)."}, "notes": ["The bands, and so the gap, were made self-consistent with spin–orbit coupling, with no atom moved.", "r²SCAN puts lutetium's filled 4f level too high, so it may form the valence top here or mix into it, where a real crystal's doesn't.", "The remaining notes are on the crystal's structure and ground state.", "The gap in r²SCAN is typically 20 to 30% too narrow, by our tests."], "values": {"r²SCAN_gap_without_the_coupling_eV": 4.91, "r²SCAN_gap_with_the_coupling_eV": 4.78, "valence_top_at": "Γ", "conduction_bottom_at": "Γ", "valence_spin_splitting_meV": 9, "valence_spin_splitting_coefficient_α_eV_Å": 0.09, "conduction_spin_splitting_meV": 0, "conduction_spin_splitting_coefficient_α_eV_Å": "under 0.05"}, "structure": {"cell": {"a": 12.936, "c": 15.73}, "sites": [["K", "3a", 0, 0, 0], ["K", "9d", 0.4892, 0, 0], ["K", "9e", 0.4649, 0, 0.5], ["Ba", "3b", 0, 0, 0.5], ["Lu", "6c", 0, 0, 0.2695], ["B", "9d", 0.7494, 0, 0], ["B", "18f", 0.0797, 0.544, 0.2869], ["B", "18f", 0.0998, 0.8713, 0.1312], ["O", "18f", 0.0047, 0.8179, 0.0761], ["O", "18f", 0.0086, 0.4756, 0.2183], ["O", "18f", 0.0356, 0.5964, 0.3408], ["O", "18f", 0.0364, 0.1448, 0.6318], ["O", "18f", 0.0634, 0.1652, 0.1976]], "relaxed_in": "r²SCAN", "starting_structure": "a measured one from the Crystallography Open Database"}, "ground_state": {"method": "r²SCAN", "program": "dft", "energy_above_hull_meV_per_atom": 4, "magnetic_order": "none"}, "notes_on_the_results": {"notes": ["Without the coupling, neither edge is a threefold level that lies clear of the other bands, so no split-off energy is given.", "Spins at the valence edge: the band's two branches lie 8.5 meV apart. The edge lies 0.050 Å⁻¹ from Γ, where time reversal makes them meet, and under 1 meV higher than the band there. Near Γ they part by 2αk, with a linear coefficient α of 0.09 eV Å along [0 0 1] and under 0.05 across it. The spins keep mostly to one axis, along [0 0 1]. Their component along it makes up 98% of their squared length, with each direction of k weighted by its splitting squared. But the spin–orbit field that splits the branches keeps less to one axis than the spins do, since they follow it more fully along some axes than along others. The field's share, which is the largest α² over the sum of α² along α's three principal axes, is 72%, and counts as the overall share. Rashba's pattern makes up 0% of the spins' squared length, with the same weights.", "Spins at the conduction edge: the band's two branches lie within 1 meV of each other. Near Γ they have no splitting that is linear in k, or one with a coefficient under 0.05 eV Å."]}, "run_times": {"this_property": ["r²SCAN+SOC single point with band energies (55 atoms, 3×3×3 k-mesh, with a search for the band edges over many further k-points): 4.3 min on 16 vCPUs (AMD EPYC)."]}}